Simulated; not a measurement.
{"material": "amorphous Zn₇₇Ga₂₃ oxide", "family": "amorphous oxide semiconductors", "design": {"base": "Zn", "second": "Ga", "second_percent": 23, "third": null, "third_percent": 0, "fourth": null, "fourth_percent": 0}, "nominal_atomic_percent": {"Ga": 10.87, "O": 52.72, "Zn": 36.41}, "method": "The learned potential PET-MAD-S 1.6 cooled 6 melts of about 99 atoms (starting temperature 2800 to 3300 K) at 61 to 200 K/ps, with its pressure corrected to DFT's, to 45% of their starting temperature, and then to 300 K in a few ps. r²SCAN+rVV10 then relaxed each glass's atoms and volume at 0 K. Springs kept the hot anions from pairing. So fast a quench leaves more disorder than a real glass has, and the composition may really crystallise or unmix. VASP then calculated the cells in r²SCAN+rVV10 at one k-point, without spin. A cell counts as relaxed if no force is over 0.15 eV/Å. A learned potential proposes how the ions follow a strain or a field, and directions in which it slides are pinned. That can leave one cell's modulus a fifth too high. The moduli are Voigt's averages, an upper bound. Neighbours are counted within 1.32 times the cation's usual distance to its three nearest anions, and their means are over the cations. The mean bond length averages each kind of bond's median. The formation energy is from the elements' crystals and molecules, whose runs had their own cutoff and k-meshes, with no correction. The electrons' responses are plain r²SCAN's. ε∞ is from our DFT code, by perturbation theory on a 3×3×3 mesh, with the cells as VASP had relaxed them. The ions' part of κ is VASP's, with Born charges from a finite field at one k-point. The spectrum is VASP's, of independent electrons on a 3×3×3 mesh, with the empty bands raised by HSE06's shift. Tauc's line is fitted where α is 30,000 to 200,000 per cm, and no gap is given where it ends well below the cells' lowest transitions. The index is at 633 nm, from our DFT code's ε∞, with that spectrum's dispersion.", "check_against_measurements": {"summary": "Against measurements on dense films and bulk glasses of oxides and oxynitrides, this method's mean error, and its root-mean-square error in a change, were: density 1% low and 5% (45 cases); Young's modulus 18% low and 21% (29 cases); index 1% high and 3% (34 cases); dielectric constant κ 3% low and 37% (76 cases); Tauc gap 13% low and 23% (31 cases, and 1 with no value). Over amorphous materials of all sorts, they were 1% high and 2% for 50 bond lengths, and 1% high and 13% for 53 coordination numbers. No formation energy or thermal conductivity was compared. Those cases had ε∞ from VASP's finite field at one k-point, so the index and κ with our DFT code's ε∞ haven't been compared with measurements.", "properties": {"density": {"bar": "met", "least_change_taken_as_resolved": "12%"}, "Young's modulus": {"bar": "missed, with an error in a change of 21% (23% among films), against a bar of 11% and 64% for predicting no change", "least_change_taken_as_resolved": "26%"}, "refractive index": {"bar": "missed, with an error in a change of 4.1% among films, against a bar of 3.5% and 19% for predicting no change", "least_change_taken_as_resolved": "7%"}, "dielectric constant κ": {"bar": "missed, with an error in a change of 37% (45% among films), against a bar of 15% and 90% for predicting no change", "least_change_taken_as_resolved": "57%"}, "mean bond length": {"bar": "missed, with an error in a change of 2.7% among films, against a bar of 2% and 22% for predicting no change", "least_change_taken_as_resolved": "4%"}, "mean coordination number": {"bar": "missed, with an error in a change of 13% (15% among films), against a bar of 10% and 69% for predicting no change", "least_change_taken_as_resolved": "17%"}}}, "density_g_per_cm3": {"mean": 5.397, "standard_error": 0.045, "cells": 6}, "youngs_modulus_gpa": {"mean": 92.847, "standard_error": 1.819, "cells": 6}, "refractive_index": {"mean": 2.042, "standard_error": 0.004, "cells": 4}, "static_dielectric_constant": {"mean": 11.814, "standard_error": 0.428, "cells": 4}, "mean_coordination": {"mean": 4.2, "standard_error": 0.03, "cells": 6}, "mean_bond_length_angstrom": {"mean": 1.958, "standard_error": 0.001, "cells": 6}, "formation_energy_ev_per_atom": {"mean": -1.664, "standard_error": 0.008, "cells": 6}, "reuss_lower_bound_on_youngs_modulus_gpa": 84.506, "neighbours": {"Ga": {"O": {"number": 4.328, "median_distance_angstrom": 1.873}}, "O": {"Ga": {"number": 0.888, "median_distance_angstrom": 1.873}, "Zn": {"number": 2.881, "median_distance_angstrom": 1.984}}, "Zn": {"O": {"number": 4.162, "median_distance_angstrom": 1.984}}}, "notes_on_the_results": {"remarks": ["1 of the 6 melts showed Bragg peaks at first, and ended amorphous only when cooled again, faster.", "HSE06's highest filled and lowest empty levels at Γ, which may be a defect's, lie 2.74, 2.71, 2.73, 2.56 eV apart in the cells. It puts the six levels on each side of the gap 1.30 eV further apart, on average, than r²SCAN does.", "No Tauc gap is given, since the fitted line ends below the cells' lowest transitions.", "The cells' own indices are 2.033, 2.047, 2.036, 2.050, and those cells' mean density is 5.340 g/cm³."]}, "run_times": ["melt and quench on the learned potential PET-MAD-S 1.6, 2 runs (97 to 104 atoms): 2,718 to 3,902 s each on 16 vCPUs (AMD EPYC).", "r²SCAN response to a field in our DFT code, 4 runs (95 to 104 atoms): 25 to 29 s each on one H100."]}